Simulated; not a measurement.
{"formula": "Ca2CoTe4O10Cl2", "space_group": "P-1", "property": "relaxed structure and formation energy", "method": {"name": "r²SCAN+U (U = 2.3 eV on Co)", "program": "our DFT code", "known_error": "On oxides and halides with a U in our tests, it missed measured formation enthalpies by 0.03 eV per atom and volumes by 1% on average. Its competing phases and elements may have used any of our builds. Put on one zero, their energies agreed within 0.13 meV per atom in nine of ten, but about one magnetic run in fifty ended in another state."}, "notes": ["A learned potential took the relaxation's first steps, and DFT finished it. No distortion of lower symmetry was looked for, except any that an order of spins or orbitals brings, so the crystal may be unstable against one.", "The values with spin–orbit coupling rest on a further run, with no atom moved and the spins started along c. All the others leave it out. In our tests on six compounds, our DFT code and VASP differed by 0.01 eV per atom on average in the coupling's effect on the formation energy.", "The hull is built from a list of measured and predicted phases of these elements, in the same method. Most of those were relaxed by a learned potential and then loosely by DFT, which in a few left the potential's cell as it was.", "The energies of the metals with a U, and of O₂, F₂ and Cl₂, each have a shift that is fitted to measured formation enthalpies.", "A label such as Te1 counts that element's sites, in the structure's order.", "Our list of phases has no other structure of this formula, so none was compared.", "Its gap is called direct or indirect in the zone of the magnetic cell, which is twice as large as the crystal's primitive cell and folds its bands.", "In our tests on oxides, the gap in r²SCAN with a U missed measured ones by 0.5 eV on average, and was about as often too wide as too narrow.", "r²SCAN+U can choose the wrong magnetic order, or give one to a crystal that really has none."], "caution": "Some of these results are doubtful; see the notes after them.", "values": {"formation_energy_eV_per_atom": -1.763, "energy_above_hull_meV_per_atom": 0, "band_gap_eV": 3.43, "gap_is_direct": false, "least_direct_gap_eV": 3.49, "density_g_per_cm3": 4.6, "volume_Å3_per_atom": 16.73, "magnetic_order": "antiferromagnetic", "kind_of_order_is_decided_in_this_method": true, "net_moment_μB_per_formula_unit": 0.0, "formation_energy_with_spin_orbit_eV_per_atom": -1.752, "band_gap_with_spin_orbit_eV": 3.38, "dimensions_of_bonding": 3, "is_polar": false, "nearest_neighbours_Å": {"Te–O": 1.84, "Co–O": 2.02, "Ca–O": 2.28, "Co–Cl": 2.54}, "neighbours": {"Ca": "7 O at 2.28 to 2.60 Å, 1 Co at 3.30 Å and 1 Cl at 3.34 Å", "Co": "4 O (2 at 2.02 and 2 at 2.09 Å) and 2 Cl at 2.54 Å [CoO₄Cl₂ octahedron, angles 82 to 98°]", "Te1": "4 O at 1.84 to 2.18 Å", "Te2": "3 O (1 at 1.85, 1 at 1.89 and 1 at 1.95 Å) [TeO₃ trigonal pyramid]", "Cl": "1 Co at 2.54 Å and 1 Ca at 3.34 Å", "O1 and O4": "1 Te at 1.85 to 1.89 Å, 1 Co at 2.02 to 2.09 Å (Te–O–Co 111 to 119°) and 1 Ca at 2.32 to 2.58 Å", "O2": "1 Te at 1.84 Å and 2 Ca at 2.28 and 2.43 Å", "O3": "2 Te at 1.94 and 2.08 Å (104° apart) and 1 Ca at 2.35 Å", "O5": "2 Te at 1.95 and 2.18 Å (121° apart) and 2 Ca at 2.58 and 2.60 Å"}, "shortest_distances_of_other_pairs_Å": {"Ca–Te": 3.56, "Ca–Ca": 3.62}, "lowest_mixture_of_other_formulas": [{"formula": "CaCo2Te3O8Cl2", "space_group": "P2_1/c", "share_of_atoms": 0.421, "formation_energy_eV_per_atom": -1.551, "structure_is_from": "the Materials Project"}, {"formula": "CaTe2O5", "space_group": "P2_1/c", "share_of_atoms": 0.285, "formation_energy_eV_per_atom": -1.85, "structure_is_from": "the Materials Project"}, {"formula": "Ca4Te3O8Cl4", "space_group": "C2", "share_of_atoms": 0.206, "formation_energy_eV_per_atom": -2.245, "structure_is_by_analogy": true}, {"formula": "Te6O11Cl2", "space_group": "Cmcm", "share_of_atoms": 0.088, "formation_energy_eV_per_atom": -1.121, "structure_is_from": "the Materials Project"}], "energy_above_that_mixture_meV_per_atom": -22}, "structure": {"cell": {"a": 5.512, "b": 7.192, "c": 8.796, "alpha": 70.18, "beta": 79.49, "gamma": 77.34}, "sites": [["Ca", "2i", 0.1681, 0.1002, 0.6044], ["Co", "1a", 0, 0, 0], ["Te", "2i", 0.3901, 0.5837, 0.6479], ["Te", "2i", 0.3906, 0.1815, 0.1139], ["Cl", "2i", 0.1061, 0.6283, 0.1499], ["O", "2i", 0.1142, 0.0531, 0.1853], ["O", "2i", 0.1658, 0.7964, 0.5412], ["O", "2i", 0.3335, 0.3986, 0.5253], ["O", "2i", 0.3515, 0.0431, 0.8693], ["O", "2i", 0.449, 0.179, 0.3263]], "relaxed_in": "r²SCAN+U (U = 2.3 eV on Co)", "before_relaxation": {"source": "a calculated one from the Open Quantum Materials Database", "space_group": "P-1", "cell": {"a": 5.474, "b": 7.151, "c": 8.658, "alpha": 69.42, "beta": 78.83, "gamma": 77.31}, "sites": [["Ca", "2i", 0.1768, 0.0992, 0.5978], ["Co", "1a", 0, 0, 0], ["Te", "2i", 0.3865, 0.5785, 0.654], ["Te", "2i", 0.3887, 0.1827, 0.1026], ["Cl", "2i", 0.1174, 0.6201, 0.1343], ["O", "2i", 0.1082, 0.05, 0.1878], ["O", "2i", 0.1665, 0.7977, 0.5394], ["O", "2i", 0.3238, 0.4039, 0.5213], ["O", "2i", 0.3549, 0.0554, 0.8708], ["O", "2i", 0.4548, 0.1805, 0.3199]]}}, "notes_on_the_results": {"notes": ["Through its 1 Cl and 7 O, Ca shares a face with 1 Co, edges with 2 Ca and 3 Te, and corners with 4 Te. Through its 2 Cl and 4 O, Co shares faces with 2 Ca, and corners with 4 Te. Through its 4 O, Te1 shares edges with 2 Ca and 1 Te, and corners with 2 Ca and 1 Te (Te–O–Te 121°). Through its 3 O, Te2 shares an edge with 1 Ca, and corners with 2 Ca, 2 Co and 1 Te (Te–O–Te 121°).", "The formation energy is relative to fcc Ca, Co's fitted energy, trigonal Te, Cl₂'s fitted energy and O₂'s fitted energy.", "Occupations of the d shells' natural orbitals, out of 1 for each spin, with U = 2.3 eV on Co: Co, majority 1.00 × 3, 0.99 × 2 and minority 0.99 × 2, 0.14, 0.10, 0.04.", "The electrons with a U may settle in several states, and this is the lowest that a search found in this cell."]}, "run_times": {"relaxation_and_ground_state": ["The learned potential PET-OMat, first guess at the structure, which DFT may not use (19 atoms): 8 s on 4 vCPUs (Intel Xeon).", "Our DFT code, r²SCAN+U single point, 14 runs (spin-polarised): from 11 s (38 atoms, 12 k-points, light settings) to 1.7 min (38 atoms, 60 k-points) on 16 vCPUs (Intel Xeon), summing to 7.1 min.", "Our DFT code, r²SCAN+U single point, 5 runs (19 atoms, 24 k-points, light settings): from 16 s to 54 s (spin-polarised) on 4 vCPUs (Intel Xeon), summing to 3.6 min.", "Our DFT code, r²SCAN+U search for the lowest filling of the orbitals (19 atoms, 8 k-points, spin-polarised, light settings): 2.0 min on 4 vCPUs (Intel Xeon).", "Our DFT code, r²SCAN+U search for the lowest filling of the orbitals (38 atoms, 6 k-points, spin-polarised, light settings): 40 s on 16 vCPUs (Intel Xeon).", "Our DFT code, r²SCAN+U relaxation (19 atoms, 36 k-points, spin-polarised, 8 steps): 64 s on 16 vCPUs (Intel Xeon).", "Our DFT code, r²SCAN+U single point with band energies, 4 runs (38 atoms, spin-polarised): from 41 s (12 k-points, bands at 13 k-points) to 2.6 min (60 k-points, bands at 66 k-points) on 16 vCPUs (Intel Xeon), summing to 7.6 min.", "Our DFT code, r²SCAN+U+SOC single point with band energies (38 atoms, 12 k-points, bands at 13 k-points): 1.8 min on 16 vCPUs (Intel Xeon).", "Together these used 5.2 vCPU-hours."]}}